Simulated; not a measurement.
{"formula": "KCu2TcCl8", "space_group": "P-1", "property": "altermagnetism and spin splitting", "method": {"name": "r²SCAN+U+rVV10 (U = 3 eV on Cu)", "program": "dft", "known_error": "Its classing of a given order agreed with a second analysis for all 137 antiferromagnets in our tests, so it is as sure as the calculated order and structure."}, "notes": ["The remaining notes are on the crystal's structure and ground state.", "r²SCAN+U+rVV10 can choose the wrong magnetic order, or give one to a crystal that really has none."], "caution": "The crystal's structure or ground state is in some doubt; see the notes after the results.", "structure": {"cell": {"a": 5.985, "b": 6.431, "c": 8.12, "alpha": 72.26, "beta": 81.04, "gamma": 83.64}, "sites": [["K", "1a", 0, 0, 0], ["Cu", "2i", 0.4898, 0.5144, 0.8114], ["Tc", "1g", 0, 0.5, 0.5], ["Cl", "2i", 0.0879, 0.513, 0.7739], ["Cl", "2i", 0.1628, 0.8314, 0.3614], ["Cl", "2i", 0.352, 0.3013, 0.4575], ["Cl", "2i", 0.5027, 0.7726, 0.9527]], "relaxed_in": "r²SCAN+U+rVV10 (U = 3 eV on Cu)", "starting_structure": "a calculated one from the Alexandria database"}, "values": {"is_altermagnet": false, "largest_spin_moment_within_a_sphere_μB": 1.98}, "ground_state": {"method": "r²SCAN+U+rVV10", "program": "dft", "energy_above_hull_meV_per_atom": 49, "magnetic_order": "antiferromagnetic"}, "notes_on_the_results": {"notes": ["In the calculated order, spins are opposed in all of the Tc–Tc pairs at 5.98 Å and in all at 6.43 Å. The real crystal's pattern can be another.", "It isn't an altermagnet, since a translation takes one spin's atoms to the other's, which makes the two spins' bands the same at every k-point. None of the orders that were searched is one.", "The remaining notes are on the crystal's structure and ground state.", "The crystal has moments on Tc, which has no U, and in our tests on such compounds the gap in r²SCAN+U+rVV10 was typically a third of HSE06's."]}}